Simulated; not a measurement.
{"formula": "Na3Ca2WO6", "space_group": "C2/m", "property": "Bader charges", "method": {"name": "r²SCAN+U (U = 3 eV on W), with Bader's analysis of the density", "program": "our DFT code", "known_error": "In our tests on over 100 crystals, our DFT code's and VASP's mean charges of an element differed by 0.01 e in the median, and by about 0.3 e at most, in perchlorates, where our DFT code's match a calculation with all the electrons."}, "notes": ["Sites are numbered by element in the order of the structure's list, and are given only where an element's atoms differ by 0.05 e or more.", "A Bader charge is not an oxidation state: in a salt it's usually smaller, and in an alloy it also counts how the atoms share the space.", "Our own script averages the atoms' charges, and gives any maximum of the density on a bond between two like atoms of a non-metal or metalloid to those atoms.", "The values leave out spin–orbit coupling.", "The remaining notes are on the crystal's structure and ground state.", "The gap in r²SCAN+U may be too narrow, but a U on Mo or W can also open a gap in a crystal that is really a metal.", "The magnetic orders were compared without spin–orbit coupling, which is strong on W, and can change which is lowest.", "r²SCAN+U can choose the wrong magnetic order, or give one to a crystal that really has none.", "A U can give moments to a compound with one d electron that really has none, as it does the metal SrVO₃, and VO₂, whose ions really pair."], "caution": "The crystal's structure or ground state is in some doubt; see the notes after the results.", "values": {"mean_charges_e": {"Na": 0.87, "Ca": 1.53, "W": 2.78, "O": -1.41}, "charges_of_unlike_sites_e": {"O1": -1.37, "O2": -1.42}, "mean_basin_volumes_Å3": {"Na": 8.3, "Ca": 11.4, "W": 10.0, "O": 15.8}}, "structure": {"cell": {"a": 5.706, "b": 9.881, "c": 5.731, "beta": 109.54}, "sites": [["Na", "2a", 0, 0, 0], ["Na", "4g", 0, 0.3327, 0], ["Ca", "4h", 0, 0.17, 0.5], ["W", "2d", 0, 0.5, 0.5], ["O", "4i", 0.2864, 0, 0.6999], ["O", "8j", 0.2221, 0.3519, 0.7169]], "relaxed_in": "r²SCAN+U (U = 3 eV on W)", "starting_structure": "a calculated one, made by putting other elements into a structure from the Materials Project or the Crystallography Open Database and relaxing it with the learned potential PET-OMat"}, "ground_state": {"method": "r²SCAN+U", "program": "our DFT code", "energy_above_hull_meV_per_atom": 30, "magnetic_order": "antiferromagnetic"}, "notes_on_the_results": {"notes": ["The remaining notes are on the crystal's structure and ground state.", "The lowest calculated mixture of competing phases rests on the fitted energy of W, with which that metal's compounds are usually off by 0.1 eV for each of its atoms, and seldom by over 0.3. Alloys and other metal-rich compounds of W are left out in r²SCAN+U, and one of them might lower the mixture."]}, "run_times": {"this_property": ["Our DFT code, r²SCAN+U single point with Bader charges (24 atoms, 147 k-points, spin-polarised): 88 s on 16 vCPUs (Intel Xeon)."]}}